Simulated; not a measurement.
{"molecule": "LuBr2", "what": "The cross section and rate for the ionisation of lutetium dibromide by electrons, with its polarisability, in the gas", "formula": "Br2Lu", "about": "Each species is calculated as one molecule in vacuum, in its lowest form found. Molecules are chosen to fill series, and some have never been made.", "series": ["The ions of MBr2, in the gas", "The ions of LuX2, in the gas", "The ions of LuBrₙ, in the gas"], "method": {"structure": "The lowest form found of the neutral, a doublet, from starts that the learned potential OrbMol-v2 proposed. It was relaxed in ωB97X-D3(BJ), in PySCF.", "cross_section": "The binary-encounter-Bethe (BEB) model of Kim and Rudd (Phys. Rev. A 50, 3954), a formula with no fitted constant, on the binding and kinetic energies of Hartree–Fock orbitals from PySCF 2.15.1. Those are in def2-TZVP. The level with the largest share (99%) of the orbital that ωB97X-D3(BJ)'s ion lacks is moved to ωB97M-V's vertical ionisation energy, as is any that lies above that, and the others keep Hartree–Fock's energies, which are often too deep. The rates depend strongly on those levels, so they're rougher than the peak. It's the total over all the ions that a collision gives, but leaves out excitation followed by autoionisation. Orbitals of like energies are listed together. Atoms beyond Ne have that basis uncontracted, and SBKJC core potentials, after Huo and Kim (Chem. Phys. Lett. 319, 576). Ionisation from those cores is left out. Lu has def2's core potential.", "on_G₀W₀'s_levels": "The same sum, on ωB97X-D3(BJ)'s orbitals in that basis, with their binding energies from PySCF's G₀W₀ (density-fitted, by analytic continuation), and with no level moved. Each estimates a band of the photoelectron spectrum, without spin–orbit coupling, though beyond about 20 eV a real band often breaks up into satellites. Levels that DFT puts deeper than 40 eV only keep DFT's energies, and are marked so. A level's make-up is Löwdin's, in the free atoms' orbitals. Each spin has levels of its own, which only roughly stand for the ion's multiplets.", "dipole_and_polarisability": "ωB97M-V without its VV10 term, in PySCF, with all electrons in x2c-TZVPPall and diffuse functions. The polarisability is the electronic part alone, from the dipole in small static fields."}, "checks_against_measurements": ["On 1 measured peak cross section of a transition metal's compound, BEB on Hartree–Fock's levels is off by 0.30 Å² (2.0%), but that is too few to judge. BEB on G₀W₀'s levels is off by 9.7%.", "The rates, and the cross sections away from the peak, aren't checked.", "On 23 measured first photoelectron bands of transition metals' compounds (mostly closed shells), G₀W₀ is off by a mean of 0.25 eV (2.6%) and at most 0.7 eV, which passes the limit of 5% that was set beforehand. Their deeper levels aren't checked.", "On 16 measured polarisabilities (of hydrides, halides, three metallocenes and OsO4), ωB97M-V is off by a mean of 0.31 Å³ (3.6%), which passes the limit of 6% that was set beforehand, as do its trends. It had no case like this one, so this counts as unchecked."], "vertical_ionisation_energy_eV": {"ωB97M-V": 7.01, "PBE0-D3(BJ)": 7.07, "r²SCAN-D4": 7.06, "B2GP-PLYP-D3(BJ)": 7.03, "CCSD(T)": 6.96}, "Hartree–Fock_orbitals_[binding_eV,kinetic_eV,electrons]": [[7.3, 25.1, 1, "moved to the ionisation energy"], [11.4, 18.5, 6], [11.5, 18.1, 2], [12.0, 25.1, 2], [12.9, 23.0, 2], [25.7, 848.2, 14], [27.4, 27.5, 4], [40.5, 99.3, 6], [76.1, 103.9, 2], [182.5, 688.7, 10], [370.0, 289.8, 6], [555.3, 230.6, 2]], "BEB_cross_section_Å²": {"8 eV": 0.178, "10 eV": 0.535, "12 eV": 1.12, "15 eV": 3.44, "20 eV": 6.55, "30 eV": 9.88, "50 eV": 12.0, "70 eV": 12.2, "100 eV": 11.5, "200 eV": 8.87, "500 eV": 5.33, "1000 eV": 3.37}, "its_peak": {"eV": 62, "Å²": 12.2}, "BEB_rate_coefficient_for_Maxwellian_electrons_m³_per_s": {"kT = 2 eV": {"value": 8.1e-16, "with_the_methods'_highest_and_lowest_ionisation_energies": [7.9e-16, 8.3e-16]}, "kT = 3 eV": {"value": 4.8e-15, "with_the_methods'_highest_and_lowest_ionisation_energies": [4.8e-15, 4.9e-15]}, "kT = 5 eV": {"value": 2.5e-14, "with_the_methods'_highest_and_lowest_ionisation_energies": [2.5e-14, 2.5e-14]}, "kT = 10 eV": {"value": 1.1e-13, "with_the_methods'_highest_and_lowest_ionisation_energies": [1.1e-13, 1.1e-13]}}, "on_G₀W₀'s_levels": {"G₀W₀_levels_[binding_eV,kinetic_eV,electrons,make-up]": [[7.3, 31.9, 1, "59% Lu 6s, 29% Lu 5d"], [10.7, 22.0, 2, "96% Br 4p"], [10.9, 19.5, 6, "91% Br 4p"], [11.3, 27.0, 2, "87% Br 4p"], [12.2, 25.9, 2, "82% Br 4p"], [17.3, 851.2, 10, "100% Lu 4f"], [17.6, 853.2, 4, "100% Lu 4f"], [23.2, 17.1, 2, "94% Br 4s"], [23.5, 15.2, 2, "85% Br 4s"], [37.3, 101.5, 6, "99% Lu 5p"], [68.6, 107.7, 2, "99% Lu 5s", "DFT's"], [158.3, 696.6, 10, "100% Lu 4d", "DFT's"], [335.1, 287.2, 6, "100% Lu 4p", "DFT's"], [514.9, 231.0, 2, "100% Lu 4s", "DFT's"]], "BEB_cross_section_Å²": {"8 eV": 0.0986, "10 eV": 0.384, "12 eV": 1.33, "15 eV": 3.82, "20 eV": 7.04, "30 eV": 10.7, "50 eV": 13.1, "70 eV": 13.3, "100 eV": 12.6, "200 eV": 9.86, "500 eV": 6.04, "1000 eV": 3.88}, "its_peak": {"eV": 62, "Å²": 13.4}, "BEB_rate_coefficient_for_Maxwellian_electrons_m³_per_s": {"kT = 2 eV": 7.8e-16, "kT = 3 eV": 5e-15, "kT = 5 eV": 2.7e-14, "kT = 10 eV": 1.2e-13}, "agreement": "Its first level, at 7.29 eV, is 4% above ωB97M-V's vertical ionisation energy. Its peak is 9% above that on Hartree–Fock's levels, and its rate at kT = 3 eV is 4% above theirs."}, "in_ωB97M-V": {"dipole_moment_D": 2.32, "mean_polarisability_Å³": 16.2}, "atoms_in_ωB97X-D3(BJ)_Å": "Lu 0.000 0.000 0.000; Br 2.423 0.679 0.249; Br -1.968 0.950 -1.272", "run_times": ["ωB97X-D3(BJ) relaxations of a neutral species, with its vibrations, and its single points in four functionals and with spin–orbit coupling, and its ions at that structure, its Hartree–Fock orbitals and its dipole in small fields, in PySCF (3 atoms): 828 s on 4 vCPUs (AMD EPYC).", "ωB97X-D3(BJ) single points of a neutral and its cation, with the neutral's Hartree–Fock orbitals and G0W0 levels, in PySCF (3 atoms): 236 s on 4 vCPUs (AMD EPYC)."]}